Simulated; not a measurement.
{"formula": "YCuSe2", "space_group": "P2/m", "property": "point defect", "of": {"defect": "As on Se's site", "site": ["Se", "2n", 0.2557, 0.5, 0.1711]}, "method": {"name": "r²SCAN supercell at one k-point, searched from several starting structures in PBEsol, corrected for its size, and set against HSE06's band edges", "program": "VASP 6.6.1, with our DFT code for the band edges and the permittivity, and pydefect 0.10.1 for the correction", "known_error": "Twenty-four acceptors' levels were 0.26 eV from measured ones on average, and mostly too deep; formation energies were 0.5 eV off for Schottky and Frenkel pairs, nearly all in halides, and a like calculation of neutral oxygen vacancies was 0.8 eV off."}, "notes": ["Only the nearest neighbours are listed, so longer bonds may be left out.", "The remaining notes are on the crystal's structure and ground state.", "r²SCAN puts Cu's and Ag's filled d levels too high, so such a compound's gap is typically 0.6 to 1.1 eV too narrow, and can close."], "caution": "Some of these results are doubtful; see the notes after them.", "structure": {"cell": {"a": 6.448, "b": 4.07, "c": 7.048, "beta": 91.22}, "sites": [["Y", "1a", 0, 0, 0], ["Y", "1f", 0, 0.5, 0.5], ["Cu", "2m", 0.3663, 0, 0.3397], ["Se", "2m", 0.2532, 0, 0.6718], ["Se", "2n", 0.2557, 0.5, 0.1711]], "relaxed_in": "r²SCAN", "starting_structure": "a calculated one from the Alexandria database"}, "values": {"host_band_gap_eV": 1.61, "stable_charges": [0, -1], "further_charges_may_be_stable": true, "transition_levels": [{"charges": "0/-1", "above_valence_band_eV": null, "below_conduction_band_eV": null}], "formation_energy_with_fermi_level_at_valence_band_top_eV": {"0": null, "-1": 2.0}, "formation_energy_with_fermi_level_in_mid_gap_eV": 1.2, "growth_for_these_energies": {"favours_the_defect": "most", "chemical_potentials_from_elements_at_0_K_eV": {"As": -0.04, "Se": -0.48}, "in_equilibrium_with": ["the phases into which the crystal would decompose, in its place", "elemental Cu", "solid Cu₃Se₂ from the Materials Project", "solid CuAsSe from the Materials Project"]}, "unpaired_electrons": {"0": 1, "-1": 0}}, "ground_state": {"method": "r²SCAN", "program": "our DFT code", "energy_above_hull_meV_per_atom": 7, "magnetic_order": "none"}, "notes_on_the_results": {"notes": ["Charges from +1 to −1 were calculated, in a supercell of 48 atoms whose images lie 9.5 Å apart. There, at one mean-value k-point, away from Γ, VASP relaxed ten defect structures with PBEsol, and then, with r²SCAN, the best at each charge that the defect held. A relaxation stops, often at its first step in the second functional, once it is predicted to gain under 4 meV more in the first or 8 meV in the second, and that gain is counted. One that runs out of steps may have up to 50 meV left. The size correction (after Kumagai and Oba) uses a static permittivity of 11.6 to 17.1 by axis. Of two sites it is on the one that is lowest at a charge of −1, by 0.21 eV in PBEsol. Its other charges were started only there, and on another site its levels may differ.", "Aligned by the mean electrostatic potential, HSE06's valence-band top lies 0.48 eV below r²SCAN's, and its conduction-band bottom 0.07 eV above r²SCAN's, whose gap is 1.05 eV with the supercell's settings. Unless it is said below, a deep level stays put while those edges move, so its depth changes by that edge's shift.", "No positive state was found to be stable in the gap (though the crossing (+1/0) lies only 0.26 eV inside the valence band). It isn't clear whether one of its orbitals shifts with a band edge from r²SCAN to HSE06, which leaves its acceptor level (between 0.18 and 0.66 eV above the valence-band top) unsettled.", "At a charge of −1, it has 2 Cu at 2.36 Å and 3 Y at 2.75 to 2.84 Å, where Se had 2 Cu at 2.45 Å and 3 Y at 2.87 Å. At a charge of 0, with one unpaired electron and 39% of the atoms' spin on one As and two Cu, it has 2 Cu at 2.35 Å and 3 Y at 2.84 to 2.89 Å, where Se had 2 Cu at 2.45 Å and 3 Y at 2.87 Å.", "These energies put the crystal 7 meV per atom above its competing phases of other formulas, which is within the functional's error, so it is taken as level with them, which narrows the chemical potentials' range or fixes them.", "At a charge of 0 the defect can capture an electron from the conduction-band bottom, which frees 0.95 eV. Its luminescence isn't settled, since its level (0/−1) turns on whether one of its orbitals moves with a band edge, which is in doubt, so these numbers are only for information. The atoms then move, by 1.6 amu^½ Å in mass-weighted distance, and give 0.18 eV to phonons, so the emission peaks at 0.76 eV. Of that relaxation, 0.09 eV is the correction for the cell's size, mostly for the ions' polarisation beyond it. The motion and its forces are only those within the cell. By the forces that set off that motion, the phonons' mean energy is 24 meV, and so the Huang–Rhys factor is 7.8. That makes the band 0.16 eV wide at half its height in the cold, and 0.24 eV at 300 K. The two states' parabolas cross 0.79 eV up, which is the classical barrier to capture without light. Any error in HSE06's gap passes into these energies.", "These numbers aren't settled, and are only for information. With the Fermi level at the valence-band top, the formation energy came out at 1.60 eV at a charge of +1 and 1.35 eV at 0. Counted from the valence-band top, the runs put the level (0/−1) at 0.66 eV.", "Another form of this crystal is 4 meV per atom lower, so this one may be unstable to a distortion that this supercell can't hold."]}, "run_times": {"this_property": ["Our DFT code, r²SCAN single point (8 atoms, 48 k-points): 9 s on 4 vCPUs (Intel Xeon).", "Our DFT code, HSE06 single point with band energies (8 atoms, 105 k-points, bands at 3 k-points): 3.4 min on 16 vCPUs (Intel Xeon).", "Our DFT code, r²SCAN single point with band energies (8 atoms, 96 k-points, bands at 4 k-points): 24 s on 4 vCPUs (Intel Xeon).", "Our DFT code, r²SCAN DFPT Γ-point phonons, permittivity and Born charges with their ground state (8 atoms, 128 k-points, 432-point k-mesh for the density and further k-points of its own for the field's response): 4.1 min on 16 vCPUs (Intel Xeon).", "pydefect, finite-size charge corrections, 13 runs: 2 to 4 s each on 4 vCPUs (AMD EPYC), summing to 33 s.", "Its runs, timed or not, include those on the perfect crystal, and any on an element, but not those behind its hull of competing phases."]}}